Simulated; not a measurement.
{"formula": "Na3Ce2MnS6", "space_group": "C2/m", "property": "Bader charges", "method": {"name": "r²SCAN, with Bader's analysis of the density", "program": "our DFT code", "known_error": "In our tests on over 100 crystals, our DFT code's and VASP's mean charges of an element differed by 0.01 e in the median, and by about 0.3 e at most, in perchlorates, where our DFT code's match a calculation with all the electrons."}, "notes": ["A Bader charge is not an oxidation state: in a salt it's usually smaller, and in an alloy it also counts how the atoms share the space.", "Our own script averages the atoms' charges, and gives any maximum of the density on a bond between two like atoms of a non-metal or metalloid to those atoms.", "Electrons between the atoms, as in an electride, count as an atom's unless the density has a maximum there.", "The remaining notes are on the crystal's structure and ground state.", "r²SCAN leaves the 4f electron of trivalent Ce at the Fermi level, which can make an insulator a metal. A partly filled 4f shell has several states in r²SCAN, and a calculation can end in one that is up to 0.1 eV per atom above the lowest.", "Without a U, r²SCAN can turn an insulating sulfide or selenide with moments into a metal, as r²SCAN did GaV₄S₈ in our tests, though most such metals had no gap in HSE06 either.", "r²SCAN can give a metal moments that are too large, or that the real one lacks, and can choose the wrong order."], "caution": "The crystal's structure or ground state is in some doubt; see the notes after the results.", "values": {"mean_charges_e": {"Na": 0.86, "Ce": 1.95, "Mn": 1.3, "S": -1.3}, "mean_basin_volumes_Å3": {"Na": 9.4, "Ce": 18.9, "Mn": 12.5, "S": 32.3}}, "structure": {"cell": {"a": 6.914, "b": 11.949, "c": 6.99, "beta": 109.23}, "sites": [["Na", "2a", 0, 0, 0], ["Na", "4g", 0, 0.335, 0], ["Ce", "4h", 0, 0.1671, 0.5], ["Mn", "2d", 0, 0.5, 0.5], ["S", "4i", 0.2531, 0, 0.7257], ["S", "8j", 0.2371, 0.3385, 0.7274]], "relaxed_in": "r²SCAN", "starting_structure": "a calculated one from the Alexandria database"}, "ground_state": {"method": "r²SCAN", "program": "our DFT code", "energy_above_hull_meV_per_atom": 16, "magnetic_order": "ferromagnetic", "kind_of_order_is_decided_in_this_method": false}, "notes_on_the_results": {"notes": ["The remaining notes are on the crystal's structure and ground state.", "The magnetic order is undecided, since the states that were compared may fill their orbitals differently.", "The ground state's Fermi level lies less than 0.1 eV above a gap of about 0.5 eV, with 1 electron between them for every 12 atoms, and less than 0.1 eV below a gap of about 0.6 eV, with 1 hole between them for every 12 atoms."]}, "run_times": {"this_property": ["Our DFT code, r²SCAN single point with Bader charges (12 atoms, 7×7×7 k-mesh, spin-polarised): 83 s on 16 vCPUs (Intel Xeon)."]}}